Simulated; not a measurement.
{"formula": "BaMnCl5", "space_group": "Cc", "property": "altermagnetism and spin splitting", "method": {"name": "r²SCAN+U+rVV10 (U = 1.7 eV on Mn)", "program": "dft", "known_error": "Its classing of a given order agreed with a second analysis for all 137 antiferromagnets in our tests, so it is as sure as the calculated order and structure."}, "notes": ["The remaining notes are on the crystal's structure and ground state.", "In our tests on five chlorides and bromides, the gap in r²SCAN with a U was up to 1.5 eV too narrow.", "r²SCAN+U+rVV10 can choose the wrong magnetic order, or give one to a crystal that really has none."], "structure": {"cell": {"a": 10.875, "b": 6.453, "c": 11.077, "beta": 116.77}, "sites": [["Ba", "4a", 0, 0.0254, 0], ["Mn", "4a", -0.0003, 0.4972, 0.26], ["Cl", "4a", 0.1262, 0.1993, 0.2988], ["Cl", "4a", 0.1947, 0.3108, 0.8612], ["Cl", "4a", 0.307, 0.1901, 0.6344], ["Cl", "4a", 0.3757, 0.2993, 0.1996], ["Cl", "4a", 0.4961, 0.0305, 0.9902]], "relaxed_in": "r²SCAN+U+rVV10 (U = 1.7 eV on Mn)", "starting_structure": "a calculated one from the Alexandria database"}, "values": {"is_altermagnet": false, "largest_spin_moment_within_a_sphere_μB": 3.72, "best_other_order_less_best_altermagnet_meV_per_magnetic_atom": -1.2}, "ground_state": {"method": "r²SCAN+U+rVV10", "program": "dft", "energy_above_hull_meV_per_atom": 12, "magnetic_order": "antiferromagnetic"}, "notes_on_the_results": {"notes": ["In the calculated order, spins are opposed in all of the Mn–Mn pairs at 5.54 Å and in all at 6.32 Å. The real crystal's pattern can be another.", "It isn't an altermagnet, since a translation takes one spin's atoms to the other's, which makes the two spins' bands the same at every k-point. Of the orders that were searched, the best altermagnet lies 1.2 meV per Mn higher. That compares the best order of each sort on the structure and k-points of the search's rougher runs, and so leaves out what each gains by relaxing."]}}